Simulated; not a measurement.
{"formula": "C14H32MgN10O16", "space_group": "P-1", "property": "electric field gradients and quadrupole couplings", "method": {"name": "r²SCAN+rVV10", "program": "dft", "known_error": "In our tests on 74 crystals, 83 quadrupole couplings of various elements lay typically 10% from the measured ones, and within 25% four times in five, though small ones can be far off."}, "notes": ["The gradients are for atoms at rest. Vzz is the tensor's principal value of largest size. A coupling is the size of eQVzz/h, for the isotope's tabulated quadrupole moment Q (Stone, IAEA, INDC(NDS)-0833, 2021). A site's number counts its element's sites in the structure's order.", "Our tests had no ²H, and no ¹⁴N in a molecule. Where water or a CH₃, NH₃ or NH₄ group turns, a measured coupling is an average, and can be far smaller."], "caution": "Some of these results are doubtful; see the notes after them.", "structure": {"cell": {"a": 7.217, "b": 7.403, "c": 12.155, "alpha": 86.64, "beta": 73.81, "gamma": 82.58}, "sites": [["Mg", "1a", 0, 0, 0], ["C", "2i", 0.0135, 0.239, 0.491], ["C", "2i", 0.1298, 0.2692, 0.5665], ["C", "2i", 0.1451, 0.4085, 0.7417], ["C", "2i", 0.1632, 0.5802, 0.3099], ["C", "2i", 0.1919, 0.6988, 0.4734], ["C", "2i", 0.4421, 0.4158, 0.9054], ["C", "2i", 0.4499, 0.4372, 0.1702], ["O", "2i", 0.0172, 0.1166, 0.3261], ["O", "2i", 0.0089, 0.7419, 0.9454], ["O", "2i", 0.113, 0.908, 0.1365], ["O", "2i", 0.2715, 0.4695, 0.9645], ["O", "2i", 0.2839, 0.0027, 0.9024], ["O", "2i", 0.3037, 0.213, 0.5482], ["O", "2i", 0.4609, 0.9451, 0.681], ["O", "2i", 0.4787, 0.7441, 0.0942], ["N", "2i", 0.0348, 0.3694, 0.6634], ["N", "2i", 0.1115, 0.1497, 0.3952], ["N", "2i", 0.244, 0.49, 0.2135], ["N", "2i", 0.2742, 0.6126, 0.375], ["N", "2i", 0.3049, 0.7261, 0.5382], ["H", "2i", 0.1052, 0.3231, 0.0194], ["H", "2i", 0.1021, 0.3272, 0.8204], ["H", "2i", 0.0972, 0.9886, 0.2004], ["H", "2i", 0.1198, 0.5536, 0.7595], ["H", "2i", 0.1221, 0.6535, 0.9484], ["H", "2i", 0.165, 0.4786, 0.1581], ["H", "2i", 0.2458, 0.8448, 0.1208], ["H", "2i", 0.2465, 0.8005, 0.6096], ["H", "2i", 0.2982, 0.3707, 0.7002], ["H", "2i", 0.3424, 0.9782, 0.8203], ["H", "2i", 0.366, 0.0874, 0.919], ["H", "2i", 0.4225, 0.0417, 0.6313], ["H", "2i", 0.4515, 0.7003, 0.507], ["H", "2i", 0.3987, 0.0861, 0.3508], ["H", "2i", 0.4872, 0.5951, 0.7581], ["H", "2i", 0.4735, 0.3141, 0.1207]], "relaxed_in": "r²SCAN+rVV10", "starting_structure": "a measured one from the Crystallography Open Database"}, "values": {"sites": {"Mg": {"Vzz_1e21_V_per_m2": -0.43, "asymmetry": 0.87, "isotope": "25Mg", "quadrupole_coupling_size_MHz": 2.09, "highest_NQR_line_MHz": 0.565}, "C1": {"Vzz_1e21_V_per_m2": 0.64, "asymmetry": 0.14}, "C2": {"Vzz_1e21_V_per_m2": 3.17, "asymmetry": 0.82}, "C3": {"Vzz_1e21_V_per_m2": 4.06, "asymmetry": 0.12}, "C4": {"Vzz_1e21_V_per_m2": -2.05, "asymmetry": 1.0}, "C5": {"Vzz_1e21_V_per_m2": 3.27, "asymmetry": 0.23}, "C6": {"Vzz_1e21_V_per_m2": 3.9, "asymmetry": 0.3}, "C7": {"Vzz_1e21_V_per_m2": 3.34, "asymmetry": 0.36}, "O1": {"Vzz_1e21_V_per_m2": -22.2, "asymmetry": 0.6, "isotope": "17O", "quadrupole_coupling_size_MHz": 13.7, "highest_NQR_line_MHz": 3.89}, "O2": {"Vzz_1e21_V_per_m2": -12.1, "asymmetry": 0.86, "isotope": "17O", "quadrupole_coupling_size_MHz": 7.49, "highest_NQR_line_MHz": 2.03}, "O3": {"Vzz_1e21_V_per_m2": -13.4, "asymmetry": 0.74, "isotope": "17O", "quadrupole_coupling_size_MHz": 8.3, "highest_NQR_line_MHz": 2.29}, "O4": {"Vzz_1e21_V_per_m2": -11.3, "asymmetry": 0.83, "isotope": "17O", "quadrupole_coupling_size_MHz": 7.0, "highest_NQR_line_MHz": 1.9}, "O5": {"Vzz_1e21_V_per_m2": -13.2, "asymmetry": 0.73, "isotope": "17O", "quadrupole_coupling_size_MHz": 8.19, "highest_NQR_line_MHz": 2.27}, "O6": {"Vzz_1e21_V_per_m2": -14.7, "asymmetry": 0.41, "isotope": "17O", "quadrupole_coupling_size_MHz": 9.11, "highest_NQR_line_MHz": 2.65}, "O7": {"Vzz_1e21_V_per_m2": -14.4, "asymmetry": 0.76, "isotope": "17O", "quadrupole_coupling_size_MHz": 8.89, "highest_NQR_line_MHz": 2.45}, "O8": {"Vzz_1e21_V_per_m2": -12.7, "asymmetry": 0.48, "isotope": "17O", "quadrupole_coupling_size_MHz": 7.88, "highest_NQR_line_MHz": 2.27}, "N1": {"Vzz_1e21_V_per_m2": -7.5, "asymmetry": 0.13, "Vzz_axis": "at 89° to its shortest bond (to C)", "isotope": "14N", "quadrupole_coupling_size_MHz": 3.7, "highest_NQR_line_MHz": 2.9}, "N2": {"Vzz_1e21_V_per_m2": -12.5, "asymmetry": 0.27, "Vzz_axis": "at 69° to its shortest bond (to O)", "isotope": "14N", "quadrupole_coupling_size_MHz": 6.16, "highest_NQR_line_MHz": 5.04}, "N3": {"Vzz_1e21_V_per_m2": -7.77, "asymmetry": 0.3, "Vzz_axis": "at 87° to the line to its nearest atom, an H", "isotope": "14N", "quadrupole_coupling_size_MHz": 3.84, "highest_NQR_line_MHz": 3.17}, "N4": {"Vzz_1e21_V_per_m2": -6.5, "asymmetry": 0.88, "Vzz_axis": "at 61° to its shortest bond (to C)", "isotope": "14N", "quadrupole_coupling_size_MHz": 3.21, "highest_NQR_line_MHz": 3.12}, "N5": {"Vzz_1e21_V_per_m2": -4.69, "asymmetry": 0.64, "Vzz_axis": "at 84° to the line to its nearest atom, an H", "isotope": "14N", "quadrupole_coupling_size_MHz": 2.32, "highest_NQR_line_MHz": 2.1}, "H1": {"Vzz_1e21_V_per_m2": 3.11, "asymmetry": 0.12, "isotope": "2H", "quadrupole_coupling_size_MHz": 0.215, "highest_NQR_line_MHz": 0.168}, "H2": {"Vzz_1e21_V_per_m2": 2.67, "asymmetry": 0.05, "isotope": "2H", "quadrupole_coupling_size_MHz": 0.185, "highest_NQR_line_MHz": 0.141}, "H3": {"Vzz_1e21_V_per_m2": 3.42, "asymmetry": 0.13, "isotope": "2H", "quadrupole_coupling_size_MHz": 0.236, "highest_NQR_line_MHz": 0.185}, "H4": {"Vzz_1e21_V_per_m2": 2.67, "asymmetry": 0.07, "isotope": "2H", "quadrupole_coupling_size_MHz": 0.184, "highest_NQR_line_MHz": 0.141}, "H5": {"Vzz_1e21_V_per_m2": 3.1, "asymmetry": 0.13, "isotope": "2H", "quadrupole_coupling_size_MHz": 0.214, "highest_NQR_line_MHz": 0.168}, "H6": {"Vzz_1e21_V_per_m2": 3.57, "asymmetry": 0.19, "isotope": "2H", "quadrupole_coupling_size_MHz": 0.246, "highest_NQR_line_MHz": 0.196}, "H7": {"Vzz_1e21_V_per_m2": 3.27, "asymmetry": 0.13, "isotope": "2H", "quadrupole_coupling_size_MHz": 0.226, "highest_NQR_line_MHz": 0.177}, "H8": {"Vzz_1e21_V_per_m2": 3.31, "asymmetry": 0.11, "isotope": "2H", "quadrupole_coupling_size_MHz": 0.229, "highest_NQR_line_MHz": 0.178}, "H9": {"Vzz_1e21_V_per_m2": 2.73, "asymmetry": 0.08, "isotope": "2H", "quadrupole_coupling_size_MHz": 0.189, "highest_NQR_line_MHz": 0.145}, "H10": {"Vzz_1e21_V_per_m2": 3.14, "asymmetry": 0.13, "isotope": "2H", "quadrupole_coupling_size_MHz": 0.217, "highest_NQR_line_MHz": 0.17}, "H11": {"Vzz_1e21_V_per_m2": 3.37, "asymmetry": 0.13, "isotope": "2H", "quadrupole_coupling_size_MHz": 0.233, "highest_NQR_line_MHz": 0.183}, "H12": {"Vzz_1e21_V_per_m2": 3.85, "asymmetry": 0.12, "isotope": "2H", "quadrupole_coupling_size_MHz": 0.266, "highest_NQR_line_MHz": 0.208}, "H13": {"Vzz_1e21_V_per_m2": 3.31, "asymmetry": 0.13, "isotope": "2H", "quadrupole_coupling_size_MHz": 0.229, "highest_NQR_line_MHz": 0.179}, "H14": {"Vzz_1e21_V_per_m2": 3.5, "asymmetry": 0.14, "isotope": "2H", "quadrupole_coupling_size_MHz": 0.242, "highest_NQR_line_MHz": 0.189}, "H15": {"Vzz_1e21_V_per_m2": 2.71, "asymmetry": 0.09, "isotope": "2H", "quadrupole_coupling_size_MHz": 0.187, "highest_NQR_line_MHz": 0.144}, "H16": {"Vzz_1e21_V_per_m2": 2.64, "asymmetry": 0.08, "isotope": "2H", "quadrupole_coupling_size_MHz": 0.182, "highest_NQR_line_MHz": 0.14}}}, "ground_state": {"method": "r²SCAN+rVV10", "program": "dft", "energy_above_hull_meV_per_atom": 167, "magnetic_order": "none"}, "notes_on_the_results": {"notes": ["By Löwdin's projections, N1's p orbital along the axis of Vzz holds 1.54 electrons, and the two across it 1.19 each on average; N2's p orbital along the axis of Vzz holds 1.53 electrons, and the two across it 0.99 each on average; N3's p orbital along the axis of Vzz holds 1.59 electrons, and the two across it 1.23 each on average. These counts move charge from anions to cations, so they compare only between sites with like neighbours, and to about 0.03 electron. In our tests such counts followed large changes of a gradient, but not always those of about 10%.", "Where the asymmetry is near 1, Vzz's sign and axis say little.", "The remaining notes are on the crystal's structure and ground state.", "In our tests on crystals of molecules, so narrow a gap in r²SCAN+rVV10 was typically 25 to 40% narrower than HSE06's, which may itself be too narrow."]}, "run_times": {"this_property": ["r²SCAN+rVV10 single point with electric field gradients (73 atoms, 75 k-points): 87 s on 16 vCPUs (Intel Xeon).", "r²SCAN+rVV10 single point (73 atoms, 75 k-points): 82 s on 16 vCPUs (Intel Xeon).", "Together these used 45 vCPU-minutes."]}}